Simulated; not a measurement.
{"formula": "Sr2Cr3As2O2", "space_group": "I4/mmm", "property": "dilute substitutional solute", "of": {"solute": "N", "on_the_site_of": "O"}, "method": {"name": "r²SCAN supercell, relaxed in a fixed cell and corrected for its strain", "program": "dft", "known_error": "In pure non-magnetic metals, plain r²SCAN missed 22 measured heats of solution by 0.13 eV on average and up to 0.5, 32 changes of volume by 0.6 Å³ and up to 3.8, with transition metals' the worst, and 18 bindings with a vacancy by 0.07 eV and up to 0.2, and all three heats at saturation were 0.3 to 0.7 eV too high; no compound was checked; no magnet was checked in this functional."}, "notes": ["One atom of N took the place of one of O in an antiferromagnetic supercell of 90 atoms that repeats every 9.0 Å, and the atoms were relaxed in the fixed cell. Each of two unlike sites was calculated.", "The remaining notes are on the crystal's structure and ground state.", "r²SCAN can give a metal moments that are too large, or that the real one lacks, and can choose the wrong order.", "r²SCAN's large moments on Cr made several metals' volumes over 5% too large in our tests."], "values": {"replaces": "O", "heat_of_solution_from_its_element_eV": -0.55, "chemical_potential_of_the_replaced_atom_for_that_heat_from_its_element_eV": -4.41, "heat_of_solution_at_saturation_eV": 1.18, "change_of_volume_Å3_per_solute_atom": -0.3, "solute_moment_μB": 0.3}, "structure": {"cell": {"a": 4.043, "c": 18.728}, "sites": [["Sr", "4e", 0, 0, 0.4118], ["Cr", "2a", 0, 0, 0], ["Cr", "4d", 0, 0.5, 0.25], ["As", "4e", 0, 0, 0.1678], ["O", "4c", 0, 0.5, 0]], "relaxed_in": "r²SCAN", "starting_structure": "a calculated one from the Open Quantum Materials Database"}, "ground_state": {"method": "r²SCAN", "program": "dft", "energy_above_hull_meV_per_atom": 0, "magnetic_order": "antiferromagnetic"}, "notes_on_the_results": {"notes": ["Its heat of solution on O is −0.55 eV, counted from N₂ molecules, so dissolving it gives off heat. That is for the growth of the host that favours the solute most, with a chemical potential, counted from the element at 0 K, of −4.41 eV for O, in equilibrium with elemental Cr, solid SrCr₂As₂ from the Materials Project and solid Sr₄As₂O from the Materials Project. The heat would be −0.55 eV on O. At saturation the heat on O is 1.18 eV, with chemical potentials, counted from the elements at 0 K, of −1.72 eV for N and −4.41 eV for O, in equilibrium with elemental Cr, solid SrCr₂As₂ from the Materials Project, solid Sr₅As₄ (structure by analogy) and solid CrN from the Materials Project. That heat depends on how stable solid Sr₅As₄ really is, for which only a predicted structure was used. The higher the heat at saturation, the less dissolves there. The other elements' sites weren't calculated, and may be cheaper.", "With the N on O, relaxing moves the nearest atoms: 2 Cr by 0.11 Å inwards. The N stays on the site, and as nearest neighbours has 2 Cr at 1.91 Å. By the cell's stress and the host's bulk modulus, each atom of N would shrink the crystal by 0.3 Å³, or 2% of a mean atom's volume. The N has a moment of 0.29 μB. A real solute's may fluctuate or be screened, which this calculation can't show, and its size and heat depend on it. The cell has a net moment of 0.83 μB, along the solute's.", "On O the N would change the volume by −0.2 Å³, has a moment of 0.27 μB, and has 2 Cr at 1.91 Å.", "No site between the atoms was calculated. Each cell was relaxed again after the N had been pushed 0.3 Å off its place, so that no symmetry could hold it. That gained no more than 0.02 eV. A lower form may still have been missed. Zero-point motion and the entropy of vibrations are left out."]}, "run_times": {"this_property": ["Choice of a supercell: 1 s on 16 vCPUs (AMD EPYC).", "r²SCAN single point, 5 runs (spin-polarised): from 2.2 min (18 atoms, 600 k-points) to 12 min (90 atoms, 120 k-points) on 16 vCPUs (AMD EPYC), summing to 31 min.", "r²SCAN relaxation in a fixed cell, 6 runs (90 atoms, 12 k-points, spin-polarised): from 2.0 min (4 steps) to 5.5 min (7 steps) on 16 vCPUs (AMD EPYC), summing to 19 min.", "Together these used 13 vCPU-hours.", "Its runs, timed or not, include those on the perfect crystal, but not any shared ones behind its elements' energies and its competing phases."]}}